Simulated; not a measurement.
{"formula": "LuAuIn", "space_group": "P-62m", "property": "electron–phonon coupling and superconductivity", "method": {"name": "An attempt at harmonic phonons and their coupling to the electrons by linear response in r²SCAN, without spin–orbit coupling, and then at the isotropic Eliashberg equations, with an assumed μ* of 0.13, the conventional value (arXiv:cond-mat/9604124), which we take at the phonons' root mean square energy", "program": "dft", "known_error": "In our tests, several metals that have been made had an imaginary phonon in PBEsol, and of the 48 that didn't, three had one in r²SCAN."}, "notes": ["The DFT code relaxed the crystal again in r²SCAN, where its volume is the same. Linear response gave its harmonic phonons and their coupling to the electrons, on a mesh that stands for a supercell 12 Å wide. The electrons' smearing of 0.4 eV, with which the phonons were calculated, can hide a weak charge-density wave. For the sums over the Fermi surface, the phonons and their coupling were interpolated onto a much denser mesh.", "Spin–orbit coupling is left out, which may matter with Au."], "caution": "Some of these results are doubtful; see the notes after them.", "structure": {"cell": {"a": 7.67, "c": 3.847}, "sites": [["Lu", "3f", 0.4015, 0, 0], ["Au", "1a", 0, 0, 0], ["Au", "2d", "1/3", "2/3", 0.5], ["In", "3g", 0.735, 0, 0.5]], "relaxed_in": "r²SCAN", "starting_structure": "a calculated one from the Materials Project"}, "values": {"electron_phonon_coupling_lambda": null, "superconducting_temperature_K": null}, "ground_state": {"method": "r²SCAN", "program": "dft", "energy_above_hull_meV_per_atom": 0, "magnetic_order": "none"}, "notes_on_the_results": {"notes": ["No value is given. In r²SCAN it has an imaginary harmonic phonon, of 1.6i meV at q = (0, 0, 0.5) in the reciprocal axes of the cell that is given, which is small enough to be an error of the meshes or the functional. In that phonon, Au has 75% of the atoms' mean square displacement and Lu 25%. That displacement is 75% along c and 25% in the plane of a and b. Of the mean square motion between Au and its nearest neighbours (In and Lu), 5% is along the bonds and the rest across them. There were 3 runs, in which the phonons' mesh, the k-points and the Fermi surface's mesh stood for supercells of the following widths. At 12, 35 and 92 Å, some phonons came out imaginary between the calculated wavevectors, and λ was 0.26. At 15, 31 and 92 Å, a calculated phonon was imaginary, at 1.7i meV. At 15, 46 and 92 Å, a calculated phonon was imaginary, at 1.6i meV. The last run that gave numbers is the one at 12, 35 and 92 Å.", "The run's numbers follow all the same. They may be far off.", "Coupling: λ = 0.26, with 0.28 states per eV per atom at r²SCAN's Fermi level. The phonons that couple have a logarithmic mean of 8.0 meV and a root mean square of 10.1 meV, so λ⟨ω²⟩ = 27 meV². That product goes inversely as the mass of the atoms that move, so it weighs light atoms most, and compares the strength of scattering only between crystals of like masses. The highest phonon is 22.0 meV.", "Phonons under 7.9 meV give half of λ. By wavevector, the 34% of the zone that couples most strongly gives half. The three lowest of the 27 branches give 38%. By the atoms that move, Lu gives 0.08, Au gives 0.12 and In gives 0.06.", "Transition: the isotropic Eliashberg equations give none down to 0.1 K with an assumed repulsion of μ* = 0.13, or even 0.10.", "The coupling makes the electrons 1 + λ = 1.26 times as heavy, and with that their heat capacity over the temperature is γ = 2.50 mJ/(mol K²) per formula unit. The bands alone give a plasma energy of E = 3.7 eV and a Fermi speed of v = 0.64 × 10⁶ m/s, in the mean over directions. With no isotropic transition, no gap, penetration depth or coherence length is given.", "With an eighth of the points on the mesh for the Fermi surface, λ comes out 2% lower. The full mesh's density of states is within 3% of the converged one. These numbers are from the run at 12, 35 and 92 Å. The usual correction of the interpolated phonons, from a finer mesh of k-points, couldn't be had, so they are interpolated plainly, which can put λ a fifth or more off."]}, "run_times": {"this_property": ["r²SCAN single point, 2 runs (9 atoms): 5 s (54 k-points) and 39 s (637 k-points) on 4 vCPUs.", "r²SCAN relaxation (9 atoms, 250 k-points, 5 steps): 44 s on 4 vCPUs (Intel Xeon).", "r²SCAN relaxation (9 atoms, 637 k-points, 5 steps): 15 s on 16 vCPUs (Intel Xeon).", "r²SCAN DFPT electron–phonon coupling with its ground state, Boltzmann resistivity and Eliashberg equations (9 atoms, 324 k-points, 12-point q-mesh, 6,144-point fine k- and q-mesh): 8.0 min on 60 vCPUs (AMD EPYC).", "r²SCAN DFPT electron–phonon coupling with its ground state, Boltzmann resistivity and Eliashberg equations, completed despite an imaginary phonon, 2 runs (9 atoms, 16-point q-mesh, 3,456-point fine k- and q-mesh): 6.4 min (128 k-points) and 9.1 min (432 k-points) on 60 vCPUs (AMD EPYC).", "Together these used 24 vCPU-hours."]}}